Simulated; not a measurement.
{"formula": "Rb3Mn2I2Cl5", "space_group": "I4/mmm", "property": "effective masses", "method": {"name": "r²SCAN+U+rVV10 without spin–orbit coupling or phonons, as the bare bands' conductivity masses, averaged over each edge's carriers at 300 K", "program": "The DFT code and BoltzTraP2 26.3.1"}, "notes": ["A carrier's mass is the harmonic mean over directions.", "The distance to the next band is the least at one k-point, among the states within 0.1 eV of the edge.", "The masses are averaged over magnetic domains.", "Spin–orbit coupling on its heavy atoms can change the masses markedly.", "The moments are held in their order, which a real crystal may have lost at 300 K. Another order, even of nearly the same energy, can halve or double a heavy mass.", "These masses can depend strongly on the U, and with the same U two codes differed by a quarter in one of our tests. Real carriers in such a crystal may hop as small polarons, which are left out.", "The remaining notes are on the crystal's structure and ground state.", "In our tests on five chlorides and bromides, the gap in r²SCAN with a U was up to 1.5 eV too narrow.", "With spin–orbit coupling a gap in r²SCAN+U+rVV10 is usually too narrow, so it needn't be nearer the real one than the gap without.", "r²SCAN+U+rVV10 can choose the wrong magnetic order, or give one to a crystal that really has none."], "caution": "Some of these results are doubtful; see the notes after them.", "structure": {"cell": {"a": 5.098, "c": 27.661}, "sites": [["Rb", "2a", 0, 0, 0], ["Rb", "4e", 0, 0, 0.1706], ["Mn", "4e", 0, 0, 0.4083], ["I", "4e", 0, 0, 0.3043], ["Cl", "2b", 0, 0, 0.5], ["Cl", "8g", 0, 0.5, 0.0881]], "relaxed_in": "r²SCAN+U+rVV10 (U = 1.7 eV on Mn)", "starting_structure": "a calculated one from the Alexandria database"}, "values": {"electron_mass_mₑ": 1.4, "electron_masses_by_direction_mₑ": {"in the ab plane": 0.97, "along c": 15}, "electron_density_of_states_mass_mₑ": 3.2, "effective_density_of_conduction_states_at_300_K_per_cm3": 1.5e+20, "distance_to_the_next_conduction_band_of_its_spin_eV": 0.0, "hole_mass_mₑ": 3.4, "hole_masses_by_direction_mₑ": {"in the ab plane": 4.6, "along c": 2.2}, "hole_density_of_states_mass_mₑ": 4.9, "effective_density_of_valence_states_at_300_K_per_cm3": 2.7e+20, "distance_to_the_next_valence_band_of_its_spin_eV": 0.0}, "ground_state": {"method": "r²SCAN+U+rVV10", "program": "dft", "energy_above_hull_meV_per_atom": 0, "magnetic_order": "antiferromagnetic"}, "notes_on_the_results": {"notes": ["The magnetic cell is twice as large as the crystal's primitive cell. That folds the bands, so the next band can be the same one, brought from another wavevector."], "on_the_method": {"known_error": "We have no test on magnets or on bands as narrow as its holes', whose masses depend strongly on the functional and the U, and whose real carriers often hop as small polarons."}}, "run_times": {"this_property": ["r²SCAN+U+rVV10 single point with band energies, 7 runs (24 atoms, 75 k-points, spin-polarised): from 18 s (bands at 22 k-points) to 4.1 min (bands at 320 k-points) on 16 vCPUs, summing to 13 min.", "BoltzTraP2, band interpolation and Boltzmann transport (24 atoms, 32 bands, 407 irreducible k-points): 12 s on 4 vCPUs (Intel Xeon).", "Together these used 3.5 vCPU-hours."]}}